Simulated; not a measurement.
{"formula": "PbS", "space_group": "Fm-3m", "property": "a dopant's or impurity's charge states, levels and formation energy", "of": {"defect": "As on S's site"}, "series": ["Guests on S's site in PbS (Fm-3m)", "As on S's site in different crystals"], "results": {"r²SCAN+rVV10": {"method": {"name": "r²SCAN+rVV10 supercell at one k-point, searched from several starting structures in PBEsol, corrected for its size, and set against HSE06's band edges, with the energies of the states that are stable or nearly so from a larger supercell of 128 atoms at four k-points", "program": "VASP 6.6.1 for the supercells and the alignment of the band edges, and our DFT code for the host's permittivities, gap in HSE06 and competing phases, with our own scripts for the search, the relaxations and the size correction", "known_error": "As it's run here, 23 levels of single acceptors were 0.20 eV from measured ones on average, or 48% of their mean depth, and mostly too deep. It gave no value for 1 more, which may be the harder ones. For impurities of all sorts it missed our pass mark in Ge, since it lacked over a fifth of the levels and it often mistook the change from one guest to another: 29 levels were 24% of the gap off on average, and mostly too high. The tests of the method as it's run here weren't blind: the calculation, and our rules for which values count, were refined after results on those cases had been seen, though nothing was fitted to them. With earlier builds and no larger supercell, a blind test missed our pass mark on 15 acceptors, whose depths were 0.20 eV from measured ones on average (75% of the mean depth), and mostly too large. Formation energies were checked only for 8 interstitial 3d metals in Si, and were 0.43 eV (16%) from measured ones on average, and mostly too low.", "formation_energies": "They are VASP's, all raised by 0.01 eV, which is our DFT code's difference from it on single points at a charge of −1, each with its own elements. That is because VASP's PAW files here are lighter."}, "values": {"host_band_gap_in_HSE06_eV": 0.8, "stable_charges": [0, -1], "transition_levels": [{"charges": "0/-1", "rests_on": "a hydrogen-like model with r²SCAN's band mass", "above_valence_band_eV": 0.0, "below_conduction_band_eV": 0.8, "kind": "shallow acceptor"}], "formation_energy_with_fermi_level_at_valence_band_top_eV": {"0": 0.64, "-1": 0.64}, "formation_energy_with_fermi_level_in_mid_gap_eV": 0.24, "growth_for_these_energies": {"favours_the_defect": "most", "chemical_potentials_from_elements_at_0_K_eV": {"As": 0.0, "S": -1.17}, "in_equilibrium_with": ["elemental As", "solid Pb₃As₂ from Alexandria"]}}, "bader_charges": {"method": "Bader's partition of r²SCAN+rVV10's density in our DFT code, on VASP's structures and spins, in units of e. They are usually much smaller than formal charges.", "by_the_cell's_charge": {"−1": {"guest": -1.01, "atom_that_it_replaces": -1.06, "nearest_neighbours": [{"element": "Pb", "count": 6, "mean_charge": 0.97, "in_the_perfect_crystal": 1.06}]}}}, "second_code": {"method": "Our DFT code repeated the stable states in r²SCAN+rVV10 as single points on VASP's structures and spins, with its own PAW files and its own energies of the elements. It then searched each for a lower electronic state, with the spin free and the atoms held. The structures, the band edges, any change in a larger supercell and any hydrogen-like estimate are taken from the first calculation, so those aren't checked.", "formation_energy_from_the_elements_in_mid_gap": {"VASP_eV": 1.39, "dft_eV": 1.4, "difference_as_percent": 1.1}, "search_by_charge": {"−1": "It found no state more than 0.05 eV lower."}}}, "HSE06": {"method": {"name": "HSE06 supercell at one k-point, with the atoms relaxed from where r²SCAN+rVV10 left them after a search in PBEsol, and corrected for its size, with r²SCAN+rVV10's changes of energy in a larger supercell of 128 atoms at four k-points", "program": "Our DFT code, after the semilocal runs in VASP 6.6.1, with our own scripts for the search, the relaxations and the size correction", "known_error": "As it's run here, 22 levels of single acceptors were 0.12 eV from measured ones on average, or 29% of their mean depth. It gave no value for 2 more, which may be the harder ones. For impurities of all sorts it missed our pass mark in Ge, since it lacked over a fifth of the levels and it often mistook the change from one guest to another: 30 levels were 24% of the gap off on average, and mostly too high. The tests of the method as it's run here weren't blind: the calculation, and our rules for which values count, were refined after results on those cases had been seen, though nothing was fitted to them."}, "values": {"host_band_gap_eV": 0.8, "stable_charges": [0, -1], "transition_levels": [{"charges": "0/-1", "rests_on": "a hydrogen-like model with r²SCAN's band mass", "above_valence_band_eV": 0.0, "below_conduction_band_eV": 0.8, "kind": "shallow acceptor"}]}}, "DD-RSH-CAM": {"method": {"name": "DD-RSH-CAM supercell at one k-point, with the atoms relaxed from where r²SCAN+rVV10 left them after a search in PBEsol, and corrected for its size, with r²SCAN+rVV10's changes of energy in a larger supercell of 128 atoms at four k-points", "program": "Our DFT code, after the semilocal runs in VASP 6.6.1, with our own scripts for the search, the relaxations and the size correction", "known_error": "As it's run here, 20 levels of single acceptors were 0.53 eV from measured ones on average, or 122% of their mean depth, and mostly too deep. We count that as a miss. It gave no value for 4 more, which may be the harder ones. For impurities of all sorts it missed our pass mark in Ge, since it lacked over a fifth of the levels and it often mistook the change from one guest to another: 30 levels were 23% of the gap off on average, and mostly too high. The tests of the method as it's run here weren't blind: the calculation, and our rules for which values count, were refined after results on those cases had been seen, though nothing was fitted to them."}, "values": {"host_band_gap_eV": 0.59, "stable_charges": [0, -1], "transition_levels": [{"charges": "0/-1", "rests_on": "a hydrogen-like model with r²SCAN's band mass", "above_valence_band_eV": 0.0, "below_conduction_band_eV": 0.59, "kind": "shallow acceptor"}]}}}, "formation_energy_from_the_elements_in_mid_gap": {"about": "The guest comes from its element at 0 K, and any atom that it replaces returns to its own, so no compound limits their chemical potentials. The Fermi level is in the middle of HSE06's gap, and each method has its own lowest charge there. The elements have r²SCAN's structures and magnetic orders in each method, but for weak moments and moves worth under 0.05 eV, and any change that r²SCAN found in a larger supercell is added in each. Unless it's noted otherwise, the r²SCAN and rev-vdW-DF2 values are VASP's, shifted by our DFT code's difference from it on single points in r²SCAN. The HSE06 value comes from the same code and supercells as its levels, with no dispersion forces. The rev-vdW-DF2 value comes from single points in VASP on r²SCAN's structures and spins, at each charge within 0.5 eV of the lowest in r²SCAN. HSE06's and rev-vdW-DF2's formation energies haven't been checked against measurements.", "r²SCAN+rVV10": {"program": "VASP, shifted towards our DFT code", "charge": -1, "energy_eV": 1.4}, "HSE06": {"program": "our DFT code", "charge": -1, "energy_eV": 1.35, "by_charge_with_fermi_level_at_valence_band_top_eV": {"−1": 1.76}}, "rev-vdW-DF2": {"program": "VASP, shifted towards our DFT code", "charge": -1, "energy_eV": 1.33}, "agreement": {"on_the_sign": "they agree", "spread_eV": 0.07, "spread_as_percent_of_the_mean_size": 5}}, "explaining_quantities": {"about": "These are for the first supercell, and the charges that came out stable, except those whose energy is only an estimate. Each functional relaxes from the last one's structure, and stops once it's predicted to gain under 8 meV more (16 in r²SCAN, after its first step), so distances may be a few hundredths of an Å off its own minimum, or still the last one's. One k-point can split bonds that should be equal, by as much as 6% for a soft centre in a narrow gap, and so a splitting of that size doesn't show a real distortion. A guest's move off its site may be false too. Orbitals are Kohn–Sham ones at the supercell's one k-point, which misses the band edges, and count from that functional's own valence-band top with no correction for the cell's charge, so they aren't transition levels. The nearest atoms needn't all be bonded.", "host_band_edges_on_r²SCAN+rVV10's_structure_with_the_mean_potentials_aligned": {"r²SCAN+rVV10": {"valence_band_top_eV": 0.0, "conduction_band_bottom_eV": 0.6}, "HSE06": {"valence_band_top_eV": -0.15, "conduction_band_bottom_eV": 0.66}}, "host_static_permittivity_in_r²SCAN_principal_values": [217.1, 217.1, 217.1], "r²SCAN+rVV10": {"moments_and_shares": "within VASP's atomic spheres", "nearest_atoms_of_the_replaced_atom_Å": {"Pb": [2.97, 2.97, 2.97, 2.97, 2.97, 2.97]}, "by_charge": {"-1": {"no_atom_moved_in_this_functional": true, "nearest_atoms_Å": {"Pb": [2.93, 2.93, 2.93, 2.94, 2.94, 2.94]}, "guest_off_its_site_Å": 0.0, "largest_move_of_a_host_atom_Å": 0.04, "the_cell's_moment_μB": 0, "highest_filled_orbital": {"eV": -0.14, "percent_on_the_guest": 12}, "lowest_empty_orbital": {"eV": 0.94, "percent_on_the_guest": 1}}}}, "HSE06": {"moments_and_shares": "Hirshfeld's and Voronoi's, in our DFT code", "nearest_atoms_of_the_replaced_atom_Å": {"Pb": [2.97, 2.97, 2.97, 2.97, 2.97, 2.97]}, "by_charge": {"-1": {"nearest_atoms_Å": {"Pb": [2.91, 2.92, 2.93, 2.93, 2.93, 2.93]}, "guest_off_its_site_Å": 0.01, "largest_move_of_a_host_atom_Å": 0.05, "the_cell's_moment_μB": 0, "highest_filled_orbital": {"eV": -0.19, "percent_on_the_guest": 15}, "lowest_empty_orbital": {"eV": 1.16, "percent_on_the_guest": 1}}}}, "DD-RSH-CAM": {"moments_and_shares": "Hirshfeld's and Voronoi's, in our DFT code", "nearest_atoms_of_the_replaced_atom_Å": {"Pb": [2.97, 2.97, 2.97, 2.97, 2.97, 2.97]}, "by_charge": {"-1": {"no_atom_moved_in_this_functional": true, "nearest_atoms_Å": {"Pb": [2.93, 2.93, 2.93, 2.94, 2.94, 2.94]}, "guest_off_its_site_Å": 0.0, "largest_move_of_a_host_atom_Å": 0.04, "the_cell's_moment_μB": 0, "highest_filled_orbital": {"eV": -0.23, "percent_on_the_guest": 14}, "lowest_empty_orbital": {"eV": 0.97, "percent_on_the_guest": 1}}}}}, "structure": {"host": {"relaxed_in": "r²SCAN+rVV10", "relaxed_by": "our DFT code", "cell": {"a": 5.942}, "sites": [["Pb", "4a", 0, 0, 0], ["S", "4b", 0.5, 0.5, 0.5]], "starting_structure": "a measured one from the Crystallography Open Database"}, "defect_in_r²SCAN+rVV10": {"supercell_vectors_Å": [[8.913, 0.0, -8.913], [0.0, 8.913, -8.913], [8.913, 8.913, 0.0]], "the_16_nearest_atoms_from_the_guest_by_charge_Å": {"-1": [["Pb", -2.93, 0.01, 0.02], ["Pb", 0.02, 0.0, -2.93], ["Pb", 2.93, 0.0, 0.0], ["Pb", 0.01, -2.94, 0.01], ["Pb", 0.0, 0.0, 2.94], ["Pb", 0.01, 2.94, 0.01], ["S", 2.97, -0.01, 2.97], ["S", 2.99, 2.96, -0.02], ["S", -2.98, 0.01, -2.98], ["S", -0.02, -2.98, 2.98], ["S", -0.02, 2.98, 2.98], ["S", -2.99, -2.97, 0.0], ["S", 0.01, -2.97, -3.0], ["S", 2.98, -2.99, -0.02], ["S", -2.99, 2.99, 0.0], ["S", 0.0, 2.99, -3.0]]}}}, "notes": {"on all the methods": ["Charges from +1 to −1 were calculated, in a supercell of 54 atoms whose images lie 12.6 Å apart. There, at one mean-value k-point, away from Γ, VASP relaxed 15 defect structures with PBEsol, and then, with r²SCAN+rVV10, the best at each charge that the defect held. A relaxation stops, often at its first step in the second functional, once it is predicted to gain under 4 meV more in the first or 8 meV in the second (16 after its first step), and that gain is counted. One that runs out of steps may have up to 50 meV left. The size correction (after Kumagai and Oba) uses a static permittivity of over 200. Of the structures in PBEsol, 4 began from random distortions, at a charge of −1. Where PBEsol left other forms near the best there, the lowest few were relaxed in r²SCAN+rVV10 too. Last, one in PBEsol began from the best structure of a nearby charge. That stage found no clearly lower state that is counted.", "Only the nearest neighbours are listed, so longer bonds may be left out.", "Every value leaves out spin–orbit coupling, which in r²SCAN+rVV10 narrows the host's gap by 0.48 eV (82%).", "The host was relaxed with its symmetry kept. On a coarser k-mesh that both codes took, VASP's gap with the supercell's PAW files differs from our DFT code's in HSE06 by +0.011 eV (+1.4%), and in DD-RSH-CAM by +0.051 eV (+8.7%). The conduction-band bottom is set by our DFT code's gap, so depths below it from VASP's cells would change by as much against VASP's own.", "DD-RSH-CAM's share of exact exchange comes from the electronic permittivity in r²SCAN, and wasn't made self-consistent. Fitted to the screening in the random-phase approximation on r²SCAN's bands, its inverse range is 1.22 Å⁻¹.", "Spin–orbit coupling closes the host's gap in r²SCAN, or nearly does, and may invert its bands, so that gap's change may understate how far the edges move.", "The search can still miss a lower structure. In 91 settled defects of a random sample, twelve further random starting structures at each charge that they held lowered the least energy at some Fermi level by over 0.1 eV in 11, in r²SCAN's first supercell. The median of those falls was 0.4 eV (17% of the gap), and the largest 1.9 eV. Counting unstable charges too, 27 of 424 states fell by over 0.1 eV. This record's values include no such further random structures.", "To scale any error here, 0.1 eV is 12% of this crystal's gap in HSE06. The tests and other runs of ours that the methods' notes cite mostly used earlier builds of the programs."], "on r²SCAN+rVV10": ["Aligned by the mean electrostatic potential, HSE06's valence-band top lies 0.15 eV below r²SCAN+rVV10's, and its conduction-band bottom 0.06 eV above r²SCAN+rVV10's, whose gap is 0.60 eV with the supercell's settings. Unless it is said below, a deep level stays put while those edges move, so its depth changes by that edge's shift.", "With r²SCAN+rVV10, VASP also relaxed the states that are stable or nearly so in a larger supercell, of 128 atoms whose images lie 16.8 Å apart, and corrected them likewise. That changed their energies by −0.05 eV at −1. In that cell they and the perfect crystal were last relaxed with four k-points in place of one, which by itself changed their energies by up to 0.01 eV. The results include those changes, while the structures are the first cell's. Any other charge takes the change of the nearest one that was repeated. Counting from the valence-band top, the first cell alone gave (0/−1) shallow, under 0.01 eV from the valence-band top by a hydrogen-like model.", "The level (0/−1) is shallow: no deeper state of its hole was found by a search that began in PBEsol, and a hydrogen-like model with a calculated band mass of 0.16 free-electron masses binds it by under 0.01 eV. No positive state was found to be stable in the gap (though the crossing (+1/−1) lies only 0.34 eV inside the valence band).", "At a charge of −1, it has 6 Pb at 2.94 Å, where S had 6 Pb at 2.97 Å.", "At a charge of +1 it or the atoms near it can rearrange, but the best such structure that was found misses being stable by 0.67 eV where it comes nearest: it has 1 S at 2.39 Å and 4 Pb at 2.85 to 3.01 Å, where S had 6 Pb at 2.97 Å (of which 2 Pb are now 3.47 to 3.49 Å away), and lies 0.7 Å off the site, and one S atom has moved 1.1 Å towards the defect's site.", "With the Fermi level less than 0.17 eV below the conduction-band bottom its energy is below zero, so it would form until it had pushed the Fermi level back.", "The chemical potentials rest on energies at 0 K in r²SCAN+rVV10, by our DFT code, of the elements, the host and any competing phases, each relaxed within its symmetry and searched for lower magnetic states in small cells. Those phases were picked from lists of known and predicted crystals by earlier calculations and learned potentials' estimates, so one may have been missed. Unmeasured cells that seem to be only the host with a little of the guest weren't counted.", "The potentials depend on a compound of which our lists have no measured structure. If it isn't really so stable, the defect would usually cost less."], "on HSE06": ["Our DFT code then relaxed the perfect cell and three of the defect's structures in HSE06, on the same lattice but without dispersion forces. The perfect cell's atoms hardly moved. The valence-band top is the perfect cell's highest level, moved by HSE06's step from its k-point to the true top, and the gap of 0.8 eV is HSE06's by our DFT code.", "At each structure's end our DFT code searched for a lower electronic state, with the net spin free. The atoms were held in that search, so it can miss a state that is lower only once they have moved. For the states that count it found none more than 0.03 eV lower.", "With r²SCAN+rVV10, VASP also relaxed the states that are stable or nearly so in a larger supercell, of 128 atoms whose images lie 16.8 Å apart, and corrected them likewise. That changed their energies by −0.05 eV at −1. In that cell they and the perfect crystal were last relaxed with four k-points in place of one, which by itself changed their energies by up to 0.01 eV. HSE06 wasn't run in that cell, and its energies at those charges are given the same changes. Any other charge takes the change of the nearest one that was repeated.", "As the Fermi level rises through the gap, the defect's charge goes from 0 to −1. (0/−1) is shallow: no deeper state of its hole was found, and a hydrogen-like model with a calculated band mass of 0.16 free-electron masses binds it by under 0.01 eV. No positive state was found to be stable in the gap (though the crossing (+1/−1) lies only 0.26 eV inside the valence band).", "Counting from the valence-band top, the study from r²SCAN+rVV10's energies, in the same gap, has (0/−1) shallow, under 0.01 eV from the valence-band top by a hydrogen-like model.", "At a charge of −1, it has 6 Pb at 2.93 Å, where S had 6 Pb at 2.97 Å.", "At a charge of +1 it can rearrange, but the best such structure that was found misses being stable by 0.53 eV where it comes nearest: it has 1 S at 2.35 Å and 4 Pb at 2.83 to 3.02 Å, where S had 6 Pb at 2.97 Å (of which 2 Pb are now 3.53 Å away), and lies 0.8 Å off the site, and one S atom has moved 1.1 Å towards the defect's site.", "The defect's own relaxation in HSE06 gained 0.04 eV at +1, 0.01 eV at 0 and 0.01 eV at −1.", "A shallow level's depth isn't the hybrid's own, since the model takes the mass and permittivity that the study in r²SCAN used."], "on DD-RSH-CAM": ["Our DFT code then relaxed the perfect cell and three of the defect's structures in DD-RSH-CAM, on the same lattice but without dispersion forces. The perfect cell's atoms hardly moved. The valence-band top is the perfect cell's highest level, moved by DD-RSH-CAM's step from its k-point to the true top, and the gap of 0.6 eV is DD-RSH-CAM's by our DFT code. DD-RSH-CAM's share of exact exchange falls from 100% at short range to 7% at long range, which is the inverse of the crystal's electronic permittivity, and is half way between at 0.4 Å.", "At each structure's end our DFT code searched for a lower electronic state, with the net spin free. The atoms were held in that search, so it can miss a state that is lower only once they have moved. For the states that count it found none more than 0.03 eV lower.", "With r²SCAN+rVV10, VASP also relaxed the states that are stable or nearly so in a larger supercell, of 128 atoms whose images lie 16.8 Å apart, and corrected them likewise. That changed their energies by −0.05 eV at −1. In that cell they and the perfect crystal were last relaxed with four k-points in place of one, which by itself changed their energies by up to 0.01 eV. DD-RSH-CAM wasn't run in that cell, and its energies at those charges are given the same changes. Any other charge takes the change of the nearest one that was repeated.", "As the Fermi level rises through the gap, the defect's charge goes from 0 to −1. (0/−1) is shallow: no deeper state of its hole was found, and a hydrogen-like model with a calculated band mass of 0.16 free-electron masses binds it by under 0.01 eV. No positive state was found to be stable in the gap (though the crossing (+1/−1) lies only 0.37 eV inside the valence band).", "Counting from the valence-band top, the study from r²SCAN+rVV10's energies, in HSE06's gap of 0.8 eV, has (0/−1) shallow, under 0.01 eV from the valence-band top by a hydrogen-like model.", "At a charge of −1, it has 6 Pb at 2.94 Å, where S had 6 Pb at 2.97 Å.", "At a charge of +1 it can rearrange, but the best such structure that was found misses being stable by 0.74 eV where it comes nearest: it has 1 S at 2.36 Å and 4 Pb at 2.85 to 3.03 Å, where S had 6 Pb at 2.97 Å (of which 2 Pb are now 3.50 Å away), and lies 0.8 Å off the site, and one S atom has moved 1.1 Å towards the defect's site.", "The defect's own relaxation in DD-RSH-CAM gained 0.03 eV at +1, 0.00 eV at 0 and 0.00 eV at −1.", "A shallow level's depth isn't the hybrid's own, since the model takes the mass and permittivity that the study in r²SCAN used."]}, "run_times": ["HSE06 single point, with a search for lower states, in our DFT code (54 atoms): 236 s on 8 vCPUs (AMD EPYC).", "HSE06 relaxation, with a search for lower states, in our DFT code, 4 runs (54 atoms): 85 to 733 s each on 8 vCPUs (AMD EPYC, Intel Xeon).", "HSE06 band edges of the host in our DFT code (2 atoms): 5 s on 16 vCPUs (AMD EPYC).", "DD-RSH-CAM single point, with a search for lower states, in our DFT code (54 atoms): 211 s on 8 vCPUs (AMD EPYC).", "DD-RSH-CAM relaxation, with a search for lower states, in our DFT code, 4 runs (54 atoms): 161 to 1,602 s each on 8 vCPUs (AMD EPYC, Intel Xeon).", "DD-RSH-CAM band edges of the host in our DFT code (2 atoms): 6 s on 16 vCPUs (AMD EPYC).", "HSE06 single point of a reference in our DFT code, 2 runs (2 to 32 atoms): 28 to 44 s each on 8 vCPUs (AMD EPYC).", "r²SCAN+rVV10 single point, with a search for lower states, in our DFT code, 2 runs (54 atoms): 64 to 178 s each on 8 vCPUs (AMD EPYC, Intel Xeon).", "r²SCAN+rVV10 single point of a reference in our DFT code, 2 runs (2 to 32 atoms): 6 to 8 s each on 8 vCPUs (AMD EPYC, Intel Xeon)."]}